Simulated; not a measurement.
{"formula": "Ba5Sr2Au4", "space_group": "C2/m", "property": "orbital make-up of the electronic states", "method": {"name": "r²SCAN, with Löwdin's projections of the states", "program": "our DFT code", "known_error": "In our tests on 61 crystals, our DFT code and VASP agreed within 0.05 eV on a centre and 1 point on a share nine times in ten, but another choice of orbitals often changes a share by 10 to 60% of itself, and typically moves a centre by 0.1 eV, or by 0.3 for an early metal's d and 0.7 for a metal's p."}, "notes": ["Our DFT code projects the states on free atoms' orbitals, made orthogonal by Löwdin's method, and our own script averages over energy, so counts and shares are approximate.", "A shell's centre is the mean energy of the middle 80% of its filled states, over all its element's atoms, and its marks are the means around their 10% and 90% points. Its count includes its share of the bonds, so a formally empty shell has one too.", "Energies are from the Fermi level, and states are counted down to −12 eV, or −17 for Ba 5p. A shell may have gaps between its marks, so its centre is a mean and needn't be a level. Weight in a distant band can pull a mark far out, and the centre too.", "Densities of states are of both spins, and are converged to about 5%, except beside narrow peaks and in dips. Those at the Fermi level are averaged over about 0.1 eV, so beside a steep edge they take in its tail.", "The rest of the states lies in shells that aren't named, such as most elements' outer s, or in no orbital, as between the atoms. Most metals' empty p shells aren't projected on, so their neighbours' counts and shares take in part of that weight.", "The empty d shells of Ba and Sr are projected on for the shares, and not for the counts.", "The d shells of Ba and Sr are wide enough to take in part of the neighbours' states, so their weight at the Fermi level can be too high.", "These states are calculated without spin–orbit coupling, which would split Au 5d and Ba 5p."], "caution": "The crystal's structure or ground state is in some doubt; see the notes after the results.", "structure": {"cell": {"a": 19.601, "b": 4.675, "c": 11.624, "beta": 124.88}, "sites": [["Ba", "2a", 0, 0, 0], ["Ba", "4i", 0.2516, 0, 0.1627], ["Ba", "4i", 0.3527, 0, 0.627], ["Sr", "4i", 0.0418, 0, 0.6931], ["Au", "4i", 0.1577, 0, 0.5792], ["Au", "4i", 0.4045, 0, 0.0829]], "relaxed_in": "r²SCAN", "starting_structure": "a calculated one from the Alexandria database"}, "values": {"filled_shells": {"Ba 5p": {"electrons_per_atom": 6.0, "centre_eV": -14.51, "lower_mark_eV": -14.7, "upper_mark_eV": -14.3}, "Au 5d": {"electrons_per_atom": 9.9, "centre_eV": -4.71, "lower_mark_eV": -4.9, "upper_mark_eV": -4.5}}, "states_at_the_fermi_level_per_eV_per_atom": 0.72, "mean_states_per_eV_per_atom_in_ranges_from_the_fermi_level": {"−1.5 to 0 eV": 0.59, "−0.3 to 0 eV": 0.6, "0 to 0.3 eV": 0.95, "0 to 1.5 eV": 1.29}, "shares_at_the_fermi_level_percent": {"Ba 5d": 56, "Sr 4d": 16, "Au 5d": 2, "the rest": 26}, "states_at_the_fermi_level_per_eV_per_atom_of_its_element": {"Ba 5d": 0.89, "Sr 4d": 0.62, "Au 5d": 0.033}}, "ground_state": {"method": "r²SCAN", "program": "our DFT code", "energy_above_hull_meV_per_atom": 28, "magnetic_order": "ferromagnetic", "kind_of_order_is_decided_in_this_method": false}, "notes_on_the_results": {"notes": ["Within 1.5 eV of the Fermi level the density of states, per eV and atom and averaged over about 0.1 eV, is highest (1.47) at +1.00 eV. Within 1.5 eV of the Fermi level it is lowest (0.26) at the lower end of that range.", "The remaining notes are on the crystal's structure and ground state.", "The magnetic order is undecided, since no order with opposed spins was tried. DFT often gives a metal weak moments that the real one lacks, so this one's may not be real."]}, "run_times": {"this_property": ["Our DFT code, r²SCAN single point with density of states, 2 runs (11 atoms, 8×8×8 k-mesh, 15×15×15 k-mesh for the density of states, spin-polarised): 7.6 to 8.5 min each on 16 vCPUs (AMD EPYC).", "Of these, the runs added for the analysis of the shells (methods run: r²SCAN) used 2.3 vCPU-hours.", "Of these, the runs added for the analysis of the Fermi level (methods run: r²SCAN) used 2.0 vCPU-hours.", "A calculation may also rest on runs that weren't added for it."]}}